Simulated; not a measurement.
{"formula": "Zr2Mn3Ni4", "space_group": "C2/m", "property": "magnetic moments under pressure", "method": {"name": "r²SCAN, from cells of slightly less and more volume with the shape and atoms relaxed, at 0 K", "program": "dft", "known_error": "In our tests of r²SCAN on three strongly magnetic metals, the net moment's fall with pressure was within 12% of the measured one in two of them, but three times too small in YFe₂, and in 29 crystals whose d ln m/d ln V was 1 or more, another meta-GGA found no magnetic order in half, and typically differed by a factor of two in the rest."}, "notes": ["r²SCAN can give V, Cr or Mn moments that are too large, or that the real metal lacks, and may then make it far too soft. In one test, on ten metals in which a third or more of the atoms were of those elements and had at least 1 μB, three bulk moduli were 24 to 43% below the measured ones, and the rest within 18%.", "The remaining notes are on the crystal's structure and ground state.", "A non-collinear magnetic order, of which none was calculated, may be lower.", "r²SCAN can give a metal moments that are too large, or that the real one lacks, and can choose the wrong order.", "r²SCAN's large moments on Mn made several metals' volumes over 5% too large in our tests."], "caution": "The crystal's structure or ground state is in some doubt; see the notes after the results.", "values": {"log_moment_slope_with_log_volume": 1.29, "hydrostatic_bulk_modulus_GPa": 134}, "structure": {"cell": {"a": 4.798, "b": 8.566, "c": 6.395, "beta": 108.03}, "sites": [["Zr", "4i", 0.3728, 0, 0.7123], ["Mn", "2a", 0, 0, 0], ["Mn", "4e", 0.25, 0.25, 0], ["Ni", "8j", 0.137, 0.1673, 0.3425]], "relaxed_in": "r²SCAN", "starting_structure": "a calculated one, made by putting other elements into a structure from the Materials Project or the Crystallography Open Database and relaxing it with the learned potential PET-OMat"}, "ground_state": {"method": "r²SCAN", "program": "dft", "energy_above_hull_meV_per_atom": 71, "magnetic_order": "antiferromagnetic", "kind_of_order_is_decided_in_this_method": false}, "notes_on_the_results": {"notes": ["With 2% less and more volume (steps of 0.02 in ln V), and the shape and atoms relaxed, in the same magnetic order, the pressure changes by +2.80 and −2.57 GPa, which is a bulk modulus of 134 GPa. Each 1% of volume changes a by 0.37%, b by 0.38% and c by 0.31%, and the angles too.", "The integral of the spin density's size, which is 1.26 μB per atom, changes by −2.65% when squeezed and by +2.52% when stretched, so d ln m/d ln V is 1.29.", "The remaining notes are on the crystal's structure and ground state.", "The magnetic order is undecided, since the lowest states are too close to rank with confidence.", "In its magnetic order, a distortion shifts atoms by up to 0.09 Å, which is averaged out in the structure that is given."]}, "run_times": {"this_property": ["r²SCAN relaxation in a fixed cell, 7 runs (18 atoms, 384 k-points, spin-polarised): from 70 s (3 steps) to 4.4 min (5 steps) on 16 vCPUs, summing to 21 min."]}}